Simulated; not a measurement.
{"formula": "C16H18BrNO2", "space_group": "P2_1", "property": "effective masses", "method": {"name": "r²SCAN+rVV10 without spin–orbit coupling or phonons, as the bare bands' conductivity masses, averaged over each edge's carriers at 300 K", "program": "The DFT code and BoltzTraP2 26.3.1"}, "notes": ["A carrier's mass is the harmonic mean over directions.", "The distance to the next band is the least at one k-point, among the states within 0.1 eV of the edge.", "A density-of-states mass gives the effective density of states at 300 K, and can lie under the conductivity mass where a band isn't parabolic.", "Values are capped at 50 mₑ. A heavier mass is only rough, and the interpolation's noise can make it far too light.", "Coordinates of k are in the reciprocal axes of the conventional cell.", "The remaining notes are on the crystal's structure and ground state.", "In a crystal of molecules, the gap in r²SCAN+rVV10 was typically 35 to 45% narrower than by G₀W₀ in our tests."], "structure": {"cell": {"a": 8.898, "b": 5.964, "c": 13.628, "beta": 99.42}, "sites": [["C", "2a", 0.0066, 0, 0.2178], ["C", "2a", 0.046, 0.8568, 0.2981], ["C", "2a", 0.0875, 0.1981, 0.2121], ["C", "2a", 0.0925, 0.8266, 0.5412], ["C", "2a", 0.1646, 0.9114, 0.3746], ["C", "2a", 0.1902, 0.7602, 0.4641], ["C", "2a", 0.2082, 0.252, 0.2868], ["C", "2a", 0.2284, 0.5761, 0.0468], ["C", "2a", 0.2455, 0.1097, 0.3683], ["C", "2a", 0.2938, 0.3748, 0.0242], ["C", "2a", 0.3101, 0.7236, 0.1144], ["C", "2a", 0.4207, 0.252, 0.6597], ["C", "2a", 0.4418, 0.3227, 0.0686], ["C", "2a", 0.4545, 0.336, 0.7673], ["C", "2a", 0.4589, 0.6764, 0.1602], ["C", "2a", 0.4787, 0.9742, 0.8652], ["H", "2a", 0.027, 0.3297, 0.4935], ["H", "2a", 0.0175, 0.2025, 0.6976], ["H", "2a", 0.0575, 0.3103, 0.1495], ["H", "2a", 0.0876, 0.4572, 0.8402], ["H", "2a", 0.1062, 0.7063, 0.6024], ["H", "2a", 0.1253, 0.9935, 0.5702], ["H", "2a", 0.1133, 0.6186, 0.0121], ["H", "2a", 0.1627, 0.5888, 0.4392], ["H", "2a", 0.2314, 0.2562, 0.9725], ["H", "2a", 0.2737, 0.4041, 0.2825], ["H", "2a", 0.2587, 0.8798, 0.1327], ["H", "2a", 0.3347, 0.159, 0.4286], ["H", "2a", 0.3457, 0.383, 0.7889], ["H", "2a", 0.3576, 0.6188, 0.5643], ["H", "2a", 0.3928, 0.8962, 0.5511], ["H", "2a", 0.4208, 0.7044, 0.4617], ["H", "2a", 0.4949, 0.1674, 0.0514], ["H", "2a", 0.4806, 0.9917, 0.2345], ["O", "2a", 0.3231, 0.3574, 0.6006], ["O", "2a", 0.4968, 0.0877, 0.635], ["N", "2a", 0.3524, 0.7506, 0.5134], ["Br", "2a", 0.274, 0.9007, 0.8093]], "relaxed_in": "r²SCAN+rVV10", "starting_structure": "a measured one from the Crystallography Open Database"}, "values": {"electron_mass_mₑ": 3.9, "electron_masses_by_direction_mₑ": {"at 2° from the normal to the bc plane": 2.3, "along b": 3.6, "at 2° from c": 22}, "electron_density_of_states_mass_mₑ": 4.8, "effective_density_of_conduction_states_at_300_K_per_cm3": 2.6e+20, "conduction_bottom_at": "Γ", "distance_to_the_next_conduction_band_eV": 0.0, "hole_mass_mₑ": 24, "hole_masses_by_direction_mₑ": {"along b": 8.9, "at 3° from [101]": "over 50", "at 24° from a": "over 50"}, "hole_density_of_states_mass_mₑ": 12, "effective_density_of_valence_states_at_300_K_per_cm3": 9.9e+20, "valence_top_at": "near k = (0.09, 0, −0.41)", "distance_to_the_next_valence_band_eV": 0.0}, "ground_state": {"method": "r²SCAN+rVV10", "program": "dft", "energy_above_hull_meV_per_atom": 166, "magnetic_order": "none"}, "notes_on_the_results": {"notes": ["The conduction band comes within 0.02 eV of its bottom at a point near k = (0.09, 0, −0.41) too.", "Holes, whose edge lies at a point near k = (0.09, 0, −0.41): 8.94 mₑ along b, 92 at 3° from [101] and 800 at 24° from a, with a harmonic mean of 24.2. Their density-of-states mass, with all bands and valleys, is 11.6 mₑ. At the edge's own wavevector, the next band lies 0.04 eV lower. Among the states within 0.1 eV of the edge, that vertical distance falls to zero."], "on_the_method": {"known_error": "We have no test on crystals of molecules or on bands as narrow as its electrons' and holes', whose masses depend strongly on the functional, and whose real carriers often hop as small polarons."}}, "run_times": {"this_property": ["r²SCAN+rVV10 single point with band energies, 5 runs (76 atoms, 18 k-points): from 40 s (bands at 25 k-points) to 4.4 min (bands at 320 k-points) on 16 vCPUs (Intel Xeon), summing to 13 min.", "BoltzTraP2, band interpolation and Boltzmann transport (76 atoms, 16 bands, 275 irreducible k-points): 5 s on 4 vCPUs (Intel Xeon).", "Together these used 3.5 vCPU-hours."]}}